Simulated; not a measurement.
{"formula": "BPO4", "space_group": "I-4", "property": "the electronic and static permittivities, Born charges and optical vibrations at Γ", "method": {"name": "the dielectric response, starting from the crystal as relaxed in PBE0", "program": "our DFT code", "run_in": "PBE0", "as_run": ["Our DFT code calculated the response to a field and the vibrations at Γ by perturbation theory in PBE0, for the relaxed crystal."], "by_quantity": ["birefringence: PBE0, of the electrons alone, at long wavelengths; in size", "refractive index: PBE0, of the electrons alone, at long wavelengths"], "in_general": "Perturbation theory gives the electronic permittivity and, except in most magnets, the Born charges. Where it can't take the ground state's functional, another stands in. Harmonic vibrations give the ions' part. Against measurements, r²SCAN's electronic permittivity was typically 5% off (HSE06's 2%), at worst 31% high or 66% low, and the top frequency 3%. Across 120 crystals, r²SCAN's static permittivity was typically 4% off below 20, and 21% above. Our DFT code gives the electrons' response and force constants. A repeat uses VASP. Our own scripts take slopes where runs give only forces or Berry phases, impose symmetry and sum rules, find the modes, and apply Gonze and Lee's formulas."}, "notes": ["Our DFT code calculated the response to a field and the vibrations at Γ by perturbation theory in PBE0, for the relaxed crystal."], "structure": {"cell": {"a": 4.392, "c": 6.658}, "sites": [["B", "2a", 0, 0, 0], ["P", "2c", 0, 0.5, 0.25], ["O", "8g", 0.1312, 0.2417, 0.1231]], "relaxed_in": "PBE0", "starting_structure": "a measured one from the Crystallography Open Database"}, "values": {"electronic_permittivity": 2.45, "static_permittivity": 4.6, "refractive_index": 1.566, "birefringence": 0.004, "lowest_optical_vibration_at_Γ_in_cm⁻¹": 228, "highest_vibration_at_Γ_without_the_longitudinal_shift_in_cm⁻¹": 1154, "highest_vibration_at_Γ_with_the_longitudinal_shift_in_cm⁻¹": 1298}, "notes_on_the_results": {"notes": ["Electronic permittivity ε∞, with the ions held: 2.45 in the plane of a and b and 2.46 along c, with a mean of 2.45. Well below the gap and above the vibrations, the mean gives a refractive index of 1.566, and the birefringence is 0.004, with the higher index for a field along c.", "Born charges in e, as means over directions: B +2.79, P +3.79, O −1.65 (principal values −2.89, −1.08 and −0.97).", "Static permittivity, with the ions free and the cell held: 4.46 in the plane of a and b and 4.87 along c, with a mean of 4.60. Of the 2.15 that the ions add to the mean, 0.43 comes from the vibration at 619 cm⁻¹ (kinetic energy 57% O, 30% P and 13% B), 0.43 from that at 1094 cm⁻¹ (69% O and 31% P) and 0.41 from that at 942 cm⁻¹ (76% B and 15% O). The lowest vibration that adds 0.1 or more is at 542 cm⁻¹ (70% O and 28% P), and adds 0.33. The polar vibrations' mean frequency, weighted by what each adds and taken over inverse squares, is 754 cm⁻¹. That leaves out those under 542 cm⁻¹, which together add only 0.07.", "Optical vibrations at Γ, without the longitudinal shift, in cm⁻¹: 228* (×2), 458, 468, 542*, 596*, 619* (×2), 928*, 942* (×2), 1073*, 1094* (×2), 1154. Those marked * are infrared-active. The lowest one's kinetic energy is 99% O, and the highest one's 100% O. With the field that a long polar wave brings, the highest frequency in any direction is 1298 cm⁻¹, and that vibration's kinetic energy is 57% O, 24% P and 19% B."]}, "run_times": {"this_calculation": ["Our DFT code, PBE0 DFPT Γ-point phonons with their ground state (6 atoms, 128 k-points): 6.3 min on 16 vCPUs (AMD EPYC).", "Our DFT code, PBE0 single point (6 atoms, 4×4×4 k-mesh): 6 s on 16 vCPUs (Intel Xeon).", "Our DFT code, PBE0 DFPT permittivity and Born charges with their ground state (6 atoms, 4×4×4 k-mesh): 40 s on 16 vCPUs (AMD EPYC).", "Together these used 1.9 vCPU-hours."]}}